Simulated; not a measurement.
{"formula": "KV2SbO8", "space_group": "Pnma", "property": "orbital make-up of the electronic states", "method": {"name": "r²SCAN, with Löwdin's projections of the states", "program": "our DFT code", "known_error": "In our tests on 61 crystals, our DFT code and VASP agreed within 0.05 eV on a centre and 1 point on a share nine times in ten, but another choice of orbitals often changes a share by 10 to 60% of itself, and typically moves a centre by 0.1 eV, or by 0.3 for an early metal's d and 0.7 for a metal's p."}, "notes": ["Our DFT code projects the states on free atoms' orbitals, made orthogonal by Löwdin's method, and our own script averages over energy, so counts and shares are approximate.", "A shell's centre is the mean energy of the middle 80% of its filled states, over all its element's atoms, and its marks are the means around their 10% and 90% points. Its count includes its share of the bonds, so a formally empty shell has one too.", "What a shell has below the lowest energy that is counted, as in the 2s bands of N, O and F, is left out, so its count can be short.", "Energies are from the valence-band top, and states are counted down to −12 eV, or −17 for K 3p and Sb 5s. A shell may have gaps between its marks, so its centre is a mean and needn't be a level. Weight in a distant band can pull a mark far out, and the centre too.", "The shares of the highest filled and the lowest empty state are means over any states that are degenerate with them. Those within 0.3 eV can differ, since a flatter band nearby can outweigh that state.", "The rest of the states lies in shells that aren't named, such as most elements' outer s, or in no orbital, as between the atoms. Most metals' empty p shells aren't projected on, so their neighbours' counts and shares take in part of that weight.", "These states are calculated without spin–orbit coupling, which would split Sb 5p.", "The remaining notes are on the crystal's structure and ground state.", "In a chromate or an alkali metal's vanadate, the gap in r²SCAN can be too wide, as four were by 15 to 23% in our tests."], "values": {"filled_shells": {"K 3p": {"electrons_per_atom": 6.0, "centre_eV": -10.79, "lower_mark_eV": -10.8, "upper_mark_eV": -10.7}, "V 3d": {"electrons_per_atom": 2.9, "centre_eV": -2.83, "lower_mark_eV": -4.7, "upper_mark_eV": -1.5}, "Sb 5s": {"electrons_per_atom": 0.6, "centre_eV": -7.86, "lower_mark_eV": -7.9, "upper_mark_eV": -7.3}, "Sb 5p": {"electrons_per_atom": 1.0, "centre_eV": -4.82, "lower_mark_eV": -5.0, "upper_mark_eV": -3.0}, "O 2p": {"electrons_per_atom": 4.9, "centre_eV": -1.95, "lower_mark_eV": -4.5, "upper_mark_eV": -0.4}}, "shares_within_0.3_eV_of_the_valence_band_top_percent": {"O 2p": 97, "V 3d": 1, "the rest": 1}, "shares_within_0.3_eV_of_the_conduction_band_bottom_percent": {"V 3d": 57, "O 2p": 21, "Sb 5s": 12, "Sb 5p": 1, "the rest": 9}, "shares_of_the_highest_filled_state_percent": {"O 2p": 99, "the rest": 1}, "shares_of_the_lowest_empty_state_percent": {"V 3d": 57, "O 2p": 19, "Sb 5s": 13, "Sb 5p": 1, "the rest": 10}}, "structure": {"cell": {"a": 14.799, "b": 5.548, "c": 8.6}, "sites": [["K", "4c", 0.118, 0.25, 0.0554], ["V", "4c", 0.2155, 0.25, 0.4845], ["V", "4c", 0.4753, 0.25, 0.791], ["Sb", "4c", 0.3792, 0.25, 0.1793], ["O", "4c", 0.1329, 0.25, 0.3653], ["O", "4c", 0.3175, 0.25, 0.3816], ["O", "4c", 0.3863, 0.25, 0.6849], ["O", "4c", 0.45, 0.25, 0.9861], ["O", "8d", 0.04, 0.5023, 0.7672], ["O", "8d", 0.2072, 0.5087, 0.6011]], "relaxed_in": "r²SCAN", "starting_structure": "a measured one from the Crystallography Open Database"}, "ground_state": {"method": "r²SCAN", "program": "our DFT code", "energy_above_hull_meV_per_atom": 0, "magnetic_order": "none"}, "notes_on_the_results": {"notes": ["The highest energy at which K 3p holds most of the states is −10.71 eV, and the next band begins 2.75 eV above that."]}, "run_times": {"this_property": ["Our DFT code, r²SCAN single point with density of states (48 atoms, 45 k-points, 280-point k-mesh for the density of states): 2.2 min on 16 vCPUs (AMD EPYC)."]}}